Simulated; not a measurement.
{"formula": "Mn(BF4)2", "space_group": "Pnma", "property": "a calculation that gave no result", "of": {"calculation": "magnetocrystalline anisotropy", "settings": {"functional": "r2SCAN", "self-consistent": false}}, "method": {"name": "magnetocrystalline anisotropy, for the crystal as relaxed in r²SCAN+U (U = 1.7 eV on Mn)", "program": "dft"}, "notes": ["The remaining notes are on the crystal's structure and ground state.", "In our tests on five chlorides and bromides, the gap in r²SCAN with a U was up to 1.5 eV too narrow. We have tested no fluoride, whose gap may be several eV too narrow.", "r²SCAN+U can choose the wrong magnetic order, or give one to a crystal that really has none."], "caution": "The crystal's structure or ground state is in some doubt; see the notes after the results.", "structure": {"cell": {"a": 8.531, "b": 5.458, "c": 10.835}, "sites": [["Mn", "4c", 0.2464, 0.25, 0.1078], ["B", "4c", 0.1495, 0.25, 0.4097], ["B", "4c", 0.5002, 0.25, 0.6563], ["F", "4c", 0.0648, 0.25, 0.9634], ["F", "4c", 0.1118, 0.25, 0.7542], ["F", "4c", 0.2616, 0.25, 0.3154], ["F", "4c", 0.4977, 0.25, 0.1407], ["F", "8d", 0.0971, 0.5409, 0.1672], ["F", "8d", 0.1682, 0.0398, 0.4824]], "relaxed_in": "r²SCAN+U (U = 1.7 eV on Mn)", "starting_structure": "a measured one from the Crystallography Open Database"}, "ground_state": {"method": "r²SCAN+U", "program": "dft", "energy_above_hull_meV_per_atom": 0, "magnetic_order": "antiferromagnetic", "kind_of_order_is_decided_in_this_method": false}, "notes_on_the_results": {"notes": ["The anisotropy is not settled, since the spins' response to spin–orbit coupling comes out unstable. An unstable response may be the method's fault, or the calculated collinear order may be no minimum.", "The remaining notes are on the crystal's structure and ground state.", "The magnetic order is undecided, since the lowest states are too close to rank with confidence.", "The gap depends on the order: in r²SCAN+U and on the same k-points, another state, with a net moment of 2.5 μB per formula unit, has a gap that is 0.05 eV narrower."]}, "run_times": {"this_calculation": ["r²SCAN single point with force-theorem magnetic anisotropy, stopped by an error, 3 runs (44 atoms, 45 k-points, spin-polarised): 2.0 to 3.5 min each on 16 vCPUs (AMD EPYC), summing to 7.8 min."]}}